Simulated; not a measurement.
{"formula": "Ba2BiO4", "space_group": "P1", "property": "quasiparticle band gap", "method": {"name": "G₀W₀ from HSE06, without phonons or spin–orbit coupling, but for the values that name the coupling", "program": "dft", "known_error": "In our tests on nine simple compounds of Tl, Pb or Bi, G₀W₀ from r²SCAN was 0.3 eV too wide on average with spin–orbit coupling, and a start from HSE06 adds about 0.25 eV."}, "notes": ["For the gap with spin–orbit coupling, each band edge is moved as the coupling moves it in r²SCAN.", "The DFT code gives the quasiparticle levels, and our own scripts extrapolate them in plane waves and k-points and interpolate them onto a denser mesh of k-points.", "Coordinates of k are in the reciprocal axes of the conventional cell."], "values": {"band_gap_eV": 0.93, "gap_type": "indirect", "valence_top_at": "zone-boundary point k = (0.5, 0.5, −0.5)", "conduction_bottom_at": "zone-boundary point k = (0, 0.5, 0)", "least_direct_gap_eV": 1.57, "least_direct_gap_at": "zone-boundary point k = (0, 0.5, 0)", "numerical_error_eV": 0.1, "quasiparticle_weight_at_valence_top": 0.76, "quasiparticle_weight_at_conduction_bottom": 0.75, "gap_between_the_same_states_in_HSE06_eV": 0.68, "gap_between_the_same_states_with_bare_exchange_eV": 5.1, "band_gap_with_spin_orbit_eV": 0.87, "least_direct_gap_with_spin_orbit_eV": 1.55}, "structure": {"cell": {"a": 6.223, "b": 6.202, "c": 14.113, "alpha": 102.58, "beta": 102.72, "gamma": 90.15}, "sites": [["Ba", "1a", 0, 0, 0], ["Ba", "1a", 0.0765, 0.5949, 0.2049], ["Ba", "1a", 0.2571, 0.7192, 0.4988], ["Ba", "1a", 0.3608, 0.33, 0.7046], ["Ba", "1a", 0.4715, 0.4784, 0.9981], ["Ba", "1a", 0.6008, 0.0655, 0.2035], ["Ba", "1a", 0.7262, 0.2461, 0.4979], ["Ba", "1a", 0.8286, 0.8477, 0.7054], ["Bi", "1a", 0.1631, 0.1576, 0.3516], ["Bi", "1a", 0.413, 0.9102, 0.8515], ["Bi", "1a", 0.6667, 0.6575, 0.3515], ["Bi", "1a", 0.916, 0.408, 0.8518], ["O", "1a", 0.0535, 0.4441, 0.023], ["O", "1a", 0.0491, 0.0437, 0.1922], ["O", "1a", 0.1678, 0.1463, 0.8376], ["O", "1a", 0.1688, 0.6629, 0.84], ["O", "1a", 0.2688, 0.275, 0.5112], ["O", "1a", 0.3658, 0.8406, 0.6916], ["O", "1a", 0.3941, 0.3863, 0.3307], ["O", "1a", 0.4061, 0.9184, 0.3534], ["O", "1a", 0.4531, -0.003, 0.0111], ["O", "1a", 0.63, 0.6256, 0.1806], ["O", "1a", 0.6601, 0.1586, 0.8648], ["O", "1a", 0.6593, 0.6765, 0.8617], ["O", "1a", 0.7124, 0.6956, 0.5205], ["O", "1a", 0.7844, 0.2838, 0.683], ["O", "1a", 0.9218, 0.398, 0.3492], ["O", "1a", 0.9362, 0.9281, 0.3752]], "relaxed_in": "r²SCAN", "starting_structure": "a guess, made by putting other elements into another crystal's structure, and relaxing or resizing it with learned potentials"}, "ground_state": {"method": "r²SCAN", "program": "dft", "energy_above_hull_meV_per_atom": 0, "band_gap_eV": 0.26, "band_gap_with_spin_orbit_eV": 0.2, "magnetic_order": "none"}, "notes_on_the_results": {"notes": ["On 12 k-points, with the screening and the empty bands cut off at 100 eV, G₀W₀'s gap is an unconverged 0.98 eV. Extrapolating the mesh, from 4 and 12 points, changes that by −0.02 eV. Extrapolating the basis, by runs with harder PAW files and cutoffs of up to 260 eV on a coarser mesh, and by a remainder that is fitted to higher cutoffs in small cells, changes it by −0.03 eV. An edge lies between the mesh's points, where the correction is interpolated. The numerical error is about ±0.10 eV, mostly from carrying the basis's effect from the coarser mesh to the edge states.", "With the coupling, r²SCAN's least direct gap is 0.81 eV. Its bands are taken not to be inverted, since the states on the gap's two sides don't exchange their weights on the elements."]}, "run_times": {"this_property": ["G₀W₀@HSE06 quasiparticle energies with their ground state, 3 runs (28 atoms): from 71 s (4 k-points, 1,294 bands, 100 eV screening cutoff) to 2.9 min (2 k-points, 2,626 bands, 165 eV screening cutoff) on 16 vCPUs, summing to 6.3 min.", "G₀W₀@HSE06 quasiparticle energies with their ground state, 2 runs (28 atoms): 1.7 min (12 k-points, 1,294 bands, 100 eV screening cutoff) and 4.4 min (2 k-points, 5,064 bands, 260 eV screening cutoff) on 60 vCPUs (Intel Xeon).", "G₀W₀@HSE06 quasiparticle energies with their ground state (28 atoms, 2 k-points, 1,294 bands, 100 eV screening cutoff): 1.7 min on 4 vCPUs (AMD EPYC).", "r²SCAN single point with band energies, 3 runs (28 atoms): from 21 s (36 k-points, bands at 9 k-points) to 30 s (50 k-points, bands at 1 k-point) on 16 vCPUs (AMD EPYC), summing to 81 s.", "r²SCAN+SOC single point with band energies, 2 runs (28 atoms, 36 k-points): 64 s (bands at 9 k-points) and 95 s (with a search for the band edges over many further k-points) on 16 vCPUs (AMD EPYC).", "Together these used 8.9 vCPU-hours."]}}